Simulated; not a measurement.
{"formula": "SiC", "space_group": "P6_3mc", "property": "barrier to an ion's migration", "of": {"ion": "C", "charge": -4, "mechanism": "vacancy", "path": "the easiest"}, "method": {"name": "r²SCAN in a supercell, on paths from nudged elastic bands in the learned potential PET-MAD", "program": "The DFT code, with UPET 0.3.1 and ASE 3.30 for the paths", "known_error": "Ions with a charge of over 2, whose supercells err more, weren't tested against measurements, but plain r²SCAN missed 15 measured barriers of other vacancies by 0.12 eV on average."}, "notes": ["The remaining notes are on the crystal's structure and ground state.", "The gap in r²SCAN is typically 20 to 30% too narrow, by our tests."], "caution": "Some of these results are doubtful; see the notes after them.", "structure": {"cell": {"a": 3.079, "c": 15.106}, "sites": [["Si", "2a", 0, 0, 0], ["Si", "2b", "1/3", "2/3", 0.1668], ["Si", "2b", "1/3", "2/3", 0.8333], ["C", "2a", 0, 0, 0.3746], ["C", "2b", "1/3", "2/3", 0.0418], ["C", "2b", "1/3", "2/3", 0.7083]], "relaxed_in": "r²SCAN", "starting_structure": "a measured one from the Crystallography Open Database"}, "values": {"barrier_eV": null}, "ground_state": {"method": "r²SCAN", "program": "dft", "energy_above_hull_meV_per_atom": 0, "magnetic_order": "none"}, "notes_on_the_results": {"notes": ["No barrier is given, since with the charge of C as a simple ion, the vacancy's supercell has an empty level that is no higher than the top of the crystal's valence band, so the vacancy wouldn't keep that charge in r²SCAN.", "The search ran in the learned potential PET-MAD, in a supercell of 108 atoms that repeats every 9.2 Å, with the crystal's lattice held. The vacancy is made by removing C⁴⁻, against a uniform background charge. C has covalent bonds here, so a real vacancy may take a lower charge.", "As the potential relaxes it, without DFT, the vacancy is lowest at C1. It is 0.03 eV higher at C3 and 0.08 eV higher at C2. In r²SCAN, with the potential's correction for the cell's size, C3 is the lowest, and C2 is 0.06 eV higher and C1 is 0.08 eV higher.", "Energies are counted from the vacancy's lowest form, and the potential's values, with the same correction for the cell's size, are in brackets. Those come from structures that the potential relaxed and DFT didn't. The vacancy's hop calculated in r²SCAN is one from C1 to C1, of 3.08 Å along a, with its saddle at 4.76 eV (4.37).", "The potential's own energies, on structures that it relaxed and DFT didn't, give 4.37 eV. Taken as they stand, DFT's give a path in the ab plane at 4.76 eV, which includes +0.12 eV for the cell's size, from structures that the potential relaxed and DFT didn't. That figure fails a check, so it may be far off, and doesn't count as a value.", "In the supercell the potential has 4.25 eV for the saddle that limits its own easiest path, and on the same structures, with no atom moved, a second potential, PET-OMat, has 4.28 eV.", "The remaining notes are on the crystal's structure and ground state.", "One structure of this formula that might lie lower, SiC (a second form in space group R3m, with 98 atoms in its primitive cell), went uncalculated, so the energy above the hull may be too low."]}, "run_times": {"this_property": ["The learned potential PET-MAD, relaxations and nudged elastic bands for a vacancy's hops (107 atoms, at least 6 paths, minima and saddles relaxed again with 323 atoms): 7.1 min on 16 vCPUs (AMD EPYC).", "The learned potential PET-MAD, finite-difference Hessian to precondition DFT's steps, 4 runs (107 atoms): 2.0 to 2.1 min each on 4 vCPUs (AMD EPYC), summing to 8.3 min.", "r²SCAN single point, 24 runs (107 atoms, 1 k-point, charged cell): 31 to 51 s each on 4 vCPUs (Intel Xeon), summing to 18 min.", "Together these used 3.6 vCPU-hours."]}}